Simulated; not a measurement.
{"step": "Al(CH3CH(CH2)CH3)(EtCp)* → Al(EtCp)* + CH3CH(CH2)CH3*", "abbreviations": {"CH3CH(CH2)CH3": "isobutyl, C4H9", "EtCp": "ethylcyclopentadienyl, C7H9"}, "face": "IrAl(110)", "about": "Part of a network of reactions for the thermal atomic layer deposition of IrAl on itself. The slab was cut from the crystal at rev-vdW-DF2's lattice (a = 3.006 Å), and is 6.5 Å thick, with its lowest 50% of atoms held and Al and Ir outermost. In rev-vdW-DF2 it had the lowest surface energy, by only 1 to 3%, of 8 endings of 5 low-index faces that aren't polar, each in its smallest cell, at chemical potentials midway between those of the film's equilibria with its two neighbouring solids. In rev-vdW-DF2's tests of this slab with Cl, CO and an adatom, a finer k-mesh than the energies' moved an energy of adsorption by up to 0.04 eV (2.2%), a wider cell (where the site was the same) by 0.02 eV (1.0%), and more held layers by 0.08 eV (4.1%), where the percentages are of those energies' mean size.", "method": "Plane-wave PAW DFT in our DFT code. rev-vdW-DF2 made the structures and vibrations, from starts that learned potentials proposed, and r²SCAN+rVV10, optB88-vdW and RPBE are single points on those structures. optB88-vdW is close kin to rev-vdW-DF2, so their agreement shows little, and RPBE has no dispersion, so it binds large fragments too weakly. A star marks what is adsorbed. Each fragment is alone in its cell on a clean face, where a film that grows is crowded and rough. Energies are electronic, with no zero-point energy unless they say so. The slab is Al56Ir56, with its lowest 56 atoms held, in a cell of 1.79 nm² by 25 Å, with a dipole correction. Its k-mesh is 2×2 shifted for structures and 2×2 shifted for energies, which are extrapolated from a Gaussian smearing of 0.2 eV. Each energy had a search for lower electronic states. rev-vdW-DF2's also tested for a magnet, and the other methods have spin only where it found one. Wavenumbers are with the slab held still, so by the reduced mass the stretch of a bond to one of its atoms is too low, by up to about half where that atom is much the lighter. Reactants and products are each at their lowest found, and apart, from runs that aren't among those timed here. Atoms count as bonded within 1.22 times the sum of their covalent radii plus 0.1 Å, and hollows of different stacking aren't told apart.", "search": "The learned potential PET-MAD began 18 scans and 40 guesses with the bonds half made, and refined the lowest, which it also tried at 24 other places. Another learned potential climbed from 32 copies of the lowest tops. DFT tried 3 of the lowest paths, and a lower one may exist. Moves between sites and conformers are taken to be faster than the step. One calculator jumped between all these structures, which is the likely cause of any warning on its trajectory's energy.", "known_errors": ["Against 15 barriers of small molecules on Ru, Rh, Ir and NiAl, derived from measurements (three are those of functionals that match molecular beams, one of them RPBE), the mean absolute error was 0.41 eV (46% of the mean size) in rev-vdW-DF2, 0.50 (55%) in r²SCAN+rVV10, 0.35 (39%) in optB88-vdW and 0.16 (18%) in RPBE. On average rev-vdW-DF2 put the 7 from the gas 0.56 eV (77%) too low, the 5 splittings on the surface 0.29 eV (31%) too low and the 3 recombinations 0.28 eV (22%) too high. In rev-vdW-DF2, 29 differences between them of over 0.2 eV (0.87 on average) were 58% off, and 86% had the right sign. So rev-vdW-DF2 missed our pass mark (0.2 eV and 25%, with differences under 50% off and 85% right in sign). RPBE met it. Trends between faces are barely tested. No measured case had a halogen, a precursor or a large ligand, or was on Mo or a silicide.", "In all 26 whole reactions that were checked against tabulated enthalpies (of metal halides, carbonyls and RuO₄), all four methods put the way from the gaseous precursor to the film too far uphill, by a mean 1.6 to 1.9 eV a molecule (47% to 57% of the mean size). Their spread doesn't show this error, and how it's shared among the steps is unknown.", "A random 162 steps were searched again on PET-MAD alone, about three times as hard and from another seed. In rev-vdW-DF2 its top was over 0.1 eV lower (about 14% of a typical barrier) in 24, and that much higher in 11. Only 10 of the lower ones were converged saddles that lead to the products, and those were at most 0.5 eV lower.", "As a test of the program alone, VASP made r²SCAN+rVV10 single points on the same structures for 1099 steps of smaller fragments without spin. Its barriers differed from our DFT code's by a mean 0.004 eV (0.6% of their mean size), and by at most 0.03."], "outcome": "The top is a saddle that was converged on DFT's forces, with a negative curvature along its mode. DFT relaxations from its two sides gave the structures before and after it. Those could stop at 0.05 eV/Å, so either may be a shelf and no true minimum.", "top_above_the_reactants_eV": {"rev-vdW-DF2": 1.67, "r²SCAN+rVV10": 1.83, "optB88-vdW": 1.46, "RPBE": 1.46, "range": "0.37 eV, 23% of their mean size (0.37 eV without RPBE)"}, "reaction_energy_eV": {"rev-vdW-DF2": 0.22, "r²SCAN+rVV10": 0.31, "optB88-vdW": 0.06, "RPBE": -0.39, "range": "0.70 eV, 286% of their mean size (0.25 eV without RPBE)", "signs": "differ, but only by RPBE's"}, "rates": {"about": "By transition-state theory, at kT/h over the highest in free energy of the top and the two sides, with no tunnelling, diffusion or count of equivalent paths. Where two fragments meet, a constant is per site, and is to be multiplied by both coverages. The adsorbate's atoms vibrate harmonically on a rigid slab, with imaginary modes and those under 50 cm⁻¹ raised to that, which understates the entropy of what is loosely bound.", "°C": [200, 300, 400], "forward": {"rev-vdW-DF2_zero_point_change_to_the_top_eV": -0.09, "rev-vdW-DF2_prefactor_over_the_top_at_300_°C_per_s": "6.5e+13", "log10_rate_constant_per_s": {"rev-vdW-DF2": [-3.2, -0.1, 2.0], "r²SCAN+rVV10": [-4.8, -1.5, 0.8], "optB88-vdW": [-0.9, 1.8, 3.6], "RPBE": [-0.9, 1.7, 3.6], "range": [3.9, 3.3, 2.8], "range_without_RPBE": [3.9, 3.3, 2.8]}}, "backward": {"rev-vdW-DF2_zero_point_change_to_the_top_eV": -0.13, "rev-vdW-DF2_prefactor_over_the_top_at_300_°C_per_s": "1.7e+12", "log10_rate_constant_per_s": {"rev-vdW-DF2": [-1.9, 0.6, 2.3], "r²SCAN+rVV10": [-2.6, 0.0, 1.9], "optB88-vdW": [-1.3, 1.1, 2.8], "RPBE": [-6.2, -2.9, -0.6], "range": [4.9, 4.0, 3.4], "range_without_RPBE": [1.3, 1.1, 0.9]}}}, "in_rev-vdW-DF2": {"apart": {"Al(CH3CH(CH2)CH3)(EtCp)*": "Al to 2 Al and 2 Ir; C to 1 Ir (×4); C to 1 Al", "Al(EtCp)*": "Al to 2 Al and 2 Ir", "CH3CH(CH2)CH3*": "C to 1 Ir"}, "along_the_path": {"before": {"eV_against_the_top_on_the_structures_mesh": -0.39, "parting_Al1–C2_Å": 2.03, "bonded": "Al to 2 Al and 2 Ir"}, "top": {"eV_against_the_top_on_the_structures_mesh": 0.0, "parting_Al1–C2_Å": 2.52, "bonded": "Al to 2 Al and 2 Ir; C to 1 Al"}, "after": {"eV_against_the_top_on_the_structures_mesh": -1.27, "parting_Al1–C2_Å": 4.31, "bonded": "Al to 2 Al and 2 Ir; C to 1 Ir"}}, "at_the_top": {"bonds_to_the_slab_Å": {"Al1–Ir(s)": [2.48, 2.55], "Al1–Al(s)": [2.63, 3.04], "C2–Al(s)": [2.19]}, "own_bonds_Å": {"Al1–C2": 2.52, "C2–H4": 1.17, "C2–C5": 1.54, "C5–C7": 1.52, "C5–C11": 1.53, "C15–C19": 1.52, "C19–C22": 1.5, "C22–C23": 1.42, "Al1–C25": 2.2, "C23–C25": 1.41, "Al1–C27": 2.12, "C25–C27": 1.45, "C22–C29": 1.41, "C27–C29": 1.43}, "bader_charge_e": 0.57, "bader_charges_e": {"Al1": 1.96, "C2": -0.71, "C5": 0.08, "C7": 0.0, "C11": 0.02, "C15": 0.02, "C19": 0.04, "C22": -0.05, "C23": -0.08, "C25": -0.31, "C27": -0.39, "C29": -0.1}, "work_function_eV": {"clean": 5.18, "with_it": 4.52}, "d_band_centre_of_the_bonded_atoms_when_clean_eV": -1.7, "largest_move_of_a_slab_atom_Å": 0.14, "wavenumbers_cm-1": "173i 42 52 64 67 83 93 95 120 138 144 160 177 188 213 237 254 262 309 318 376 407 417 475 478 520 566 603 623 734 748 781 794 823 837 847 894 897 918 940 959 974 1014 1023 1036 1049 1052 1054 1124 1142 1161 1194 1216 1230 1244 1261 1290 1305 1323 1330 1347 1354 1359 1377 1378 1400 1418 1435 1436 1439 1444 1489 2134 2593 2666 2887 2895 2910 2921 2943 2951 2969 2984 2997 2998 3002 3113 3117 3133 3142", "structure_Å": "Al1 0.00 0.00 1.84; C2 1.02 -2.28 2.15; H3 -0.01 -2.44 2.52; H4 1.15 -3.31 1.60; C5 2.02 -2.37 3.32; H6 1.62 -1.72 4.12; C7 3.41 -1.84 2.96; H8 4.15 -2.03 3.76; H9 3.40 -0.76 2.74; H10 3.79 -2.36 2.04; C11 2.10 -3.79 3.88; H12 2.54 -4.47 3.12; H13 1.11 -4.18 4.13; H14 2.73 -3.84 4.78; C15 -2.46 4.26 3.41; H16 -1.70 4.57 2.67; H17 -3.32 4.93 3.30; H18 -2.03 4.41 4.42; C19 -2.87 2.81 3.20; H20 -3.73 2.55 3.85; H21 -3.27 2.70 2.15; C22 -1.77 1.81 3.43; C23 -1.97 0.43 3.67; H24 -2.94 -0.09 3.65; C25 -0.73 -0.19 3.91; H26 -0.58 -1.21 4.27; C27 0.30 0.83 3.77; H28 1.34 0.74 4.07; C29 -0.39 2.05 3.47; H30 0.11 3.01 3.30; Al(s) -1.28 1.99 -0.06; Al(s) 1.27 -1.53 0.11; Ir(s) 1.18 1.08 -0.15; Ir(s) -1.29 -0.63 -0.18"}}, "notes": ["Whatever has over nine atoms other than H is in a wider cell than the rest. Each energy is taken against its own cell's clean slab."], "doubts": ["Some of these results are doubtful; see the notes after them."], "notes_on_the_results": {"doubts": ["Al(CH3CH(CH2)CH3)(EtCp)* has a ring that lies on the slab, and holds its Al by only one carbon, so it's well on the way to splitting."]}, "run_times": ["a search for a fragment's poses with the learned potential PET-MAD (142 atoms): 1,191 s on 16 vCPUs (AMD EPYC).", "a search for a step's saddles with the learned potential PET-MAD (142 atoms): 2,679 s on 16 vCPUs (AMD EPYC).", "rev-vdW-DF2 search for a saddle and its ends in our DFT code, with the learned potential PET-MAD choosing the steps (142 atoms): 1,603 s on 16 vCPUs (AMD EPYC).", "rev-vdW-DF2 relaxation of a slab in our DFT code (112 atoms): 81 s on 16 vCPUs (AMD EPYC).", "rev-vdW-DF2 single point on a slab in our DFT code, with a search for lower electronic states, 3 runs (112 to 142 atoms): 57 to 543 s each on 16 vCPUs (AMD EPYC, Intel Xeon).", "r²SCAN+rVV10 single point on a slab in our DFT code, with a search for lower electronic states, 2 runs (112 to 142 atoms): 195 to 245 s each on 16 vCPUs (AMD EPYC).", "optB88-vdW single point on a slab in our DFT code, with a search for lower electronic states, 2 runs (112 to 142 atoms): 75 to 244 s each on 16 vCPUs (AMD EPYC, Intel Xeon).", "RPBE single point on a slab in our DFT code, with a search for lower electronic states, 2 runs (112 to 142 atoms): 50 to 108 s each on 16 vCPUs (AMD EPYC, Intel Xeon).", "searches for saddles and their ends with a learned potential, and not DFT (142 atoms): 62 s on one shared H100.", "rev-vdW-DF2 force constants of an adsorbate by finite differences in our DFT code, 5 runs (142 atoms): 807 to 2,280 s each on 16 vCPUs (AMD EPYC, Intel Xeon)."]}